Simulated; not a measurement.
{"formula": "CuInSe2", "space_group": "I-42d", "property": "electric field gradients and quadrupole couplings", "method": {"name": "r²SCAN", "program": "dft", "known_error": "In our tests on 74 crystals, 83 quadrupole couplings of various elements lay typically 10% from the measured ones, and within 25% four times in five, though small ones can be far off."}, "notes": ["The gradients are for atoms at rest. Vzz is the tensor's principal value of largest size. A coupling is the size of eQVzz/h, for the isotope's tabulated quadrupole moment Q (Stone, IAEA, INDC(NDS)-0833, 2021).", "Spin–orbit coupling is left out, which can move the gradients at and beside In. In our tests it moved some heavy elements' by next to nothing, and Bi's in Bi₂Se₃ by over half.", "The remaining notes are on the crystal's structure and ground state.", "r²SCAN puts Cu's and Ag's filled d levels too high, so such a compound's gap is typically 0.6 to 1.1 eV too narrow, and can close."], "caution": "Some of these results are doubtful; see the notes after them.", "structure": {"cell": {"a": 5.803, "c": 11.672}, "sites": [["Cu", "4a", 0, 0, 0], ["In", "4b", 0, 0, 0.5], ["Se", "8d", 0.2203, 0.25, 0.125]], "relaxed_in": "r²SCAN", "starting_structure": "a measured one from the Crystallography Open Database"}, "values": {"sites": {"Cu": {"Vzz_1e21_V_per_m2": 0.15, "asymmetry": 0.0, "Vzz_axis": "along c", "isotope": "63Cu", "quadrupole_coupling_size_MHz": 0.79, "highest_NQR_line_MHz": 0.395}, "In": {"Vzz_1e21_V_per_m2": 0.33, "asymmetry": 0.0, "isotope": "115In", "quadrupole_coupling_size_MHz": 6.24, "highest_NQR_line_MHz": 1.04}, "Se": {"Vzz_1e21_V_per_m2": -15.2, "asymmetry": 0.53}}}, "ground_state": {"method": "r²SCAN", "program": "dft", "energy_above_hull_meV_per_atom": 0, "magnetic_order": "none"}, "notes_on_the_results": {"notes": ["By Löwdin's projections, Cu's d orbitals hold 9.83 electrons, and dxy + dx²−y² − (dxz + dyz)/2 − dz² is +0.01, with z along the axis of Vzz. These counts move charge from anions to cations, so they compare only between sites with like neighbours, and to about 0.03 electron. A positive imbalance makes Vzz more positive, but uneven p orbitals, which aren't counted, often outweigh it.", "At In and Se, a coarser mesh of k-points may change the gradient by up to a quarter, or by 0.04 × 10²¹ V/m² where it is small."]}, "run_times": {"this_property": ["r²SCAN single point with electric field gradients (8 atoms, 2,025 k-points): 12 s on 16 vCPUs (AMD EPYC).", "r²SCAN single point with electric field gradients (8 atoms, 972 k-points): 21 s on 4 vCPUs (AMD EPYC).", "r²SCAN single point (8 atoms, 432 k-points): 41 s on 4 vCPUs (AMD EPYC).", "Together these used 7.3 vCPU-minutes."]}}